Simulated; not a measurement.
{"fragment": "CCCCC", "formula": "C5", "face": "RhAl(110)", "about": "Part of a survey of atoms and small clusters of C, B, Si and P, some with N or O, which a precursor or co-reactant might leave in the thermal atomic layer deposition of RhAl on itself. The slab was cut from the crystal at rev-vdW-DF2's lattice (a = 2.990 Å), and is 6.4 Å thick, with its lowest 50% of atoms held and Al and Rh outermost. In rev-vdW-DF2 it had the lowest surface energy of 8 endings of 5 low-index faces that aren't polar, each in its smallest cell, at chemical potentials midway between those of the film's equilibria with its two neighbouring solids. In rev-vdW-DF2's tests of this slab with Cl, CO and an adatom, a finer k-mesh than the energies' moved an energy of adsorption by up to 0.04 eV (2.3%), a wider cell (where the site was the same) by 0.009 eV (0.5%), and more held layers by 0.06 eV (3.7%), where the percentages are of those energies' mean size.", "method": "Plane-wave PAW DFT. rev-vdW-DF2 made the structures and vibrations, from starts that learned potentials proposed, and r²SCAN+rVV10, optB88-vdW and RPBE are single points on those structures. optB88-vdW is close kin to rev-vdW-DF2, so their agreement shows little, and RPBE has no dispersion, so it binds large fragments too weakly. A star marks what is adsorbed. Each fragment is alone in its cell on a clean face, where a film that grows is crowded and rough. Energies are electronic, with no zero-point energy unless they say so. The slab is Al32Rh32, with its lowest 32 atoms held, in a cell of 1.01 nm² by 22.5 Å, with a dipole correction. Its k-mesh is 2×2 shifted for structures and 3×3 for energies, which are extrapolated from a Gaussian smearing of 0.2 eV. Each energy had a search for lower electronic states. rev-vdW-DF2's also tested for a magnet, and the other methods have spin only where it found one. Free molecules and solids were relaxed in rev-vdW-DF2 too, in cells and meshes of their own, and each method has one cutoff for them and the slab. Atoms count as bonded within 1.22 times the sum of their covalent radii plus 0.1 Å, and hollows of different stacking aren't told apart. Wavenumbers are with the slab held still, so by the reduced mass the stretch of a bond to one of its atoms is too low, by up to about half where that atom is much the lighter.", "search": "The learned potential PET-MAD relaxed 112 starts, which were made by docking it at random sites. It then tried 96 changes to the lowest. Another learned potential relaxed 144 more starts. DFT relaxed 5 of the proposed structures.", "known_errors": ["Against 9 binding energies of H, O and small molecules on Ru, Rh and Ir, derived from measurements, the mean absolute error was 0.33 eV (29% of the mean size) in rev-vdW-DF2, 0.49 (43%) in r²SCAN+rVV10, 0.33 (29%) in optB88-vdW and 0.29 (25%) in RPBE. In rev-vdW-DF2, all of them were too strong. RPBE's error is mostly that of NH₃ and two alkanes, which it binds too weakly or not at all. In rev-vdW-DF2, 7 differences between them of over 0.2 eV (0.61 on average) were 25% off, and 100% had the right sign. So rev-vdW-DF2 missed our pass mark (0.2 eV and 25%, with differences under 50% off and 85% right in sign). Trends between faces are barely tested. No measured case had a halogen, a precursor or a large ligand, or was on Mo or a compound.", "No measured case had B, Si, P, a bare cluster or a C–C scission, and the error in an energy of formation grows with each atom.", "A random 75 early fragments were searched again, about three times as hard and from another seed. In rev-vdW-DF2 that found a state over 0.1 eV lower (3% of a mean formation energy) in 6 of them, by at most 0.8 eV. The larger ones among them had had about 50 to 65 starts on PET-MAD, where later ones have 112."], "first_starts_that_became_something_else_on_PET-MAD": {"cyclo[C(CC)CC]*": 1}, "formation_energy_eV": {"reaction": "5 CH4(g) → CCCCC* + 10 H2(g)", "rev-vdW-DF2": 9.87, "r²SCAN+rVV10": 10.81, "optB88-vdW": 9.83, "RPBE": 11.28, "range": "1.45 eV, 14% of their mean size (0.98 eV without RPBE)", "signs": "agree"}, "formation_energy_per_atom_eV": {"rev-vdW-DF2": 1.97, "r²SCAN+rVV10": 2.16, "optB88-vdW": 1.97, "RPBE": 2.26}, "in_rev-vdW-DF2": {"bonded": "C to 1 Al and 2 Rh (×2); C to 1 Al", "bonds_to_the_slab_Å": {"C1–Al(s)": [1.92], "C1–Rh(s)": [2.23, 2.23], "C4–Al(s)": [2.39], "C5–Rh(s)": [2.1, 2.1], "C5–Al(s)": [2.2]}, "own_bonds_Å": {"C1–C2": 1.31, "C2–C3": 1.31, "C3–C4": 1.3, "C4–C5": 1.31}, "bader_charge_e": -1.71, "bader_charges_e": {"C1": -0.71, "C2": -0.29, "C3": 0.03, "C4": -0.29, "C5": -0.46}, "work_function_eV": {"clean": 5.05, "with_it": 5.19}, "d_band_centre_of_the_bonded_atoms_when_clean_eV": -1.61, "largest_move_of_a_slab_atom_Å": 0.27, "wavenumbers_cm-1": "93 134 239 262 282 304 345 380 386 403 433 960 1355 1732 1791", "poses_and_their_eV_above_it_on_the_structures_mesh": [["C to 1 Al and 2 Rh (×2); C to 1 Al", 0.0], ["C to 1 Al and 2 Rh (×2)", 0.16], ["C to 1 Al and 2 Rh (×2); C to 1 Rh; C to 1 Al and 1 Rh; C to 1 Al", 0.17], ["C to 2 Al and 1 Rh; C to 1 Al (×2); C to 1 Al and 1 Rh; C to 1 Al and 2 Rh", 0.31], ["C to 1 Al and 2 Rh; C to 1 Al and 1 Rh; C to 1 Al; C to 2 Al and 1 Rh", 0.39]], "structure_Å": "C1 0.00 0.00 1.32; C2 0.94 -0.66 1.96; C3 1.90 -1.34 2.54; C4 2.92 -2.07 2.19; C5 3.74 -2.65 1.35; Al(s) -1.25 0.88 0.16; Rh(s) -0.13 -1.68 -0.15; Rh(s) 1.54 0.68 -0.15; Al(s) 2.41 -1.71 -0.12; Rh(s) 5.01 -1.80 -0.10; Rh(s) 3.37 -4.12 -0.10"}, "run_times": ["a search for a fragment's poses with the learned potential PET-MAD (69 atoms): 299 s on 16 vCPUs (AMD EPYC).", "relaxations with a learned potential, and not DFT (69 atoms): 13 s on one shared H100.", "rev-vdW-DF2 relaxation of a slab, 6 runs (64 to 69 atoms): 21 to 172 s each on 16 vCPUs (AMD EPYC, Intel Xeon).", "rev-vdW-DF2 single point on a slab, with a search for lower electronic states, 3 runs (64 to 69 atoms): 12 to 218 s each on 16 vCPUs (AMD EPYC).", "r²SCAN+rVV10 single point on a slab, with a search for lower electronic states, 2 runs (64 to 69 atoms): 55 to 250 s each on 16 vCPUs (AMD EPYC, Intel Xeon).", "optB88-vdW single point on a slab, with a search for lower electronic states, 2 runs (64 to 69 atoms): 19 to 30 s each on 16 vCPUs (AMD EPYC).", "RPBE single point on a slab, with a search for lower electronic states, 2 runs (64 to 69 atoms): 16 to 28 s each on 16 vCPUs (AMD EPYC).", "rev-vdW-DF2 force constants of an adsorbate by finite differences in the DFT code (69 atoms): 366 s on 16 vCPUs (Intel Xeon)."]}